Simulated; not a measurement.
{"formula": "FrCu(SO4)2", "space_group": "P-1", "property": "orbital make-up of the electronic states", "method": {"name": "r²SCAN, with Löwdin's projections of the states", "program": "our DFT code", "known_error": "In our tests on 61 crystals, our DFT code and VASP agreed within 0.05 eV on a centre and 1 point on a share nine times in ten, but another choice of orbitals often changes a share by 10 to 60% of itself, and typically moves a centre by 0.1 eV, or by 0.3 for an early metal's d and 0.7 for a metal's p."}, "notes": ["Our DFT code projects the states on free atoms' orbitals, made orthogonal by Löwdin's method, and our own script averages over energy, so counts and shares are approximate.", "A shell's centre is the mean energy of the middle 80% of its filled states, over all its element's atoms, and its marks are the means around their 10% and 90% points. Its count includes its share of the bonds, so a formally empty shell has one too.", "What a shell has below the lowest energy that is counted, as in the 2s bands of N, O and F, is left out, so its count can be short.", "Energies are from the valence-band top, and states are counted down to −12 eV. A shell may have gaps between its marks, so its centre is a mean and needn't be a level. Weight in a distant band can pull a mark far out, and the centre too.", "The shares of the highest filled and the lowest empty state are means over any states that are degenerate with them. Those within 0.3 eV can differ, since a flatter band nearby can outweigh that state.", "The rest of the states lies in shells that aren't named, such as most elements' outer s, or in no orbital, as between the atoms. Most metals' empty p shells aren't projected on, so their neighbours' counts and shares take in part of that weight.", "The values leave out spin–orbit coupling.", "The remaining notes are on the crystal's structure and ground state.", "Nearly all the compounds of Fr from which the hull is built are copies of like elements' compounds, so a missing competing phase is likelier than usual.", "r²SCAN binds monovalent Cu in oxides too weakly against divalent Cu and the metal, by about 0.1 eV for each Cu atom in our test against measurement. So it makes Cu₂O unstable against CuO and Cu, though the real one is stable.", "In our tests on oxides and fluorides of Cu or Ag that is beyond divalent, the gap in r²SCAN was typically 45 to 65% narrower than HSE06's, which may itself be too wide."], "caution": "The crystal's structure or ground state is in some doubt; see the notes after the results.", "values": {"filled_shells": {"Cu 3d": {"electrons_per_atom": 9.1, "centre_eV": -2.33, "lower_mark_eV": -5.1, "upper_mark_eV": -0.9}, "S 3p": {"electrons_per_atom": 1.2, "centre_eV": -5.91, "lower_mark_eV": -7.7, "upper_mark_eV": -2.8}, "O 2p": {"electrons_per_atom": 4.8, "centre_eV": -2.82, "lower_mark_eV": -7.0, "upper_mark_eV": -0.3}}, "shares_within_0.3_eV_of_the_valence_band_top_percent": {"O 2p": 91, "Cu 3d": 7, "the rest": 2}, "shares_within_0.3_eV_of_the_conduction_band_bottom_percent": {"O 2p": 58, "Cu 3d": 37, "S 3p": 1, "the rest": 5}, "shares_of_the_highest_filled_state_percent": {"O 2p": 85, "Cu 3d": 14, "the rest": 2}, "shares_of_the_lowest_empty_state_percent": {"O 2p": 56, "Cu 3d": 37, "S 3p": 1, "the rest": 5}}, "structure": {"cell": {"a": 4.334, "b": 5.189, "c": 9.344, "alpha": 71.11, "beta": 85.46, "gamma": 69.74}, "sites": [["Fr", "1a", 0, 0, 0], ["Cu", "1g", 0, 0.5, 0.5], ["S", "2i", 0.409, 0.6661, 0.6889], ["O", "2i", 0.1976, 0.7176, 0.5548], ["O", "2i", 0.2458, 0.5334, 0.3277], ["O", "2i", 0.3062, 0.5069, 0.8317], ["O", "2i", 0.5927, 0.0501, 0.3192]], "relaxed_in": "r²SCAN", "starting_structure": "a guess, made by putting other elements into another crystal's structure, with its cell estimated from like compounds, by learned potentials and a fit to DFT's volumes"}, "ground_state": {"method": "r²SCAN", "program": "our DFT code", "energy_above_hull_meV_per_atom": 31, "magnetic_order": "none"}, "notes_on_the_results": {"notes": ["The remaining notes are on the crystal's structure and ground state.", "The crystal's relaxation moved far from the starting structure."]}, "run_times": {"this_property": ["Our DFT code, r²SCAN single point with density of states (12 atoms, 108 k-points, 1,176-point k-mesh for the density of states): 46 s on 16 vCPUs (Intel Xeon)."]}}